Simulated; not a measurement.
{"material": "Ti₂N on O-terminated diamond(111)", "family": "contacts to diamond", "design": {"semiconductor": "diamond", "face": "(111)", "contact": "Ti2N", "termination": "O"}, "name": "Ti₂N on O-terminated diamond(111)", "semiconductor": "diamond", "semiconductor_face": "(111)", "contact": "Ti2N", "contact_structure": "relaxed from COD 1100031", "contact_space_group": "P4_2/mnm", "spin": "none, so any magnetic order is left out", "terminating_element": "O", "segregated_element": null, "method": "Periodic cells of alternating semiconductor and contact, each with two interfaces and its own orientation of the contact, which takes the strain. The learned potential PET-MAD chose each cell's endings and arrangement. Our DFT code then relaxed all but the semiconductor's middle in r²SCAN (PAW, 480 eV). A barrier joins r²SCAN's Fermi level to the bulk's HSE06 band edges through the electrostatic potential in that middle, with spin–orbit coupling in the valence edge. It and the interface energy are means of the cell's two interfaces. The interface energy is against the bulk semiconductor and the strained contact, whose strain energy is the learned potential's, at the chemical potentials given, which are in the middle of any range that is left free, and against the pure element for any added atoms. That with no reservoir has each cell at the potentials that favour it least, of those that the two crystals allow. A relaxation has settled once its forces are under 0.12 eV/Å and the next step promises under 0.03 eV, or once they are under 0.35 eV/Å and two steps have gained under 0.03 eV.", "check_against_measurements": {"summary": "This method failed its comparison with measurements on such contacts. Against published hole barriers of 38 contacts on bare or terminated diamond, it was 0.62 eV off (root mean square), and 0.31 eV too high on average. The difference between two contacts or terminations was 0.66 eV off, which ties with the 0.67 eV of predicting none. Compounds and interface energies are unchecked. That comparison came before terminated faces were made to keep their order, and a rerun of most of those cases was no better. The calculated gap is 5.30 eV, against a measured 5.47 (as quoted by Baumann and Nemanich, Journal of Applied Physics 83, 2072, 1998). So these values are this method's, and aren't known to be a real contact's.", "properties": {}}, "notes": ["with one cell, the barrier is that of the arrangement found, and another search could give a different one", "the interface energy includes the added atoms' binding, against their own gas or crystal, so it can be negative", "every interface is clean and at 0 K; the search lets the outer 3 to 4 Å of each crystal mix, which for a reactive metal can take up most or all of the contact, as that may be only 11 Å thick", "the search is short and can miss the lowest arrangement, and the barriers have no image lowering or band bending", "the k-mesh is shifted to leave out the zone's centre, so states at a band's very edge aren't sampled; a negative barrier means that the Fermi level lies in the band, and its size is rough", "VASP supplied the band edges' small steps from the k-mesh to the true extrema, and the spin–orbit shift", "each face has one terminating atom for each of its outer atoms, and the search favoured arrangements that keep that layer on it under the contact"], "electron_barrier_eV": 3.16, "hole_barrier_eV": 2.14, "hse06_band_gap_eV": 5.3, "interface_energy_J_per_m2": -7.24, "interface_energy_with_no_reservoir_J_per_m2": -6.04, "values_are": "means over the cells", "cells_without_a_result": 0, "barrier_standard_error_eV": 0.52, "barrier_standard_error_is": "from the 0.52 eV by which such a contact's cells usually scatter", "chemical_potentials_against_the_elements_eV": {"C": 0.0, "Ti": -1.1, "N": -2.2}, "cells": [{"contact_face": "(100)", "contact_strains_percent": [2.0, -3.8], "area_angstrom2": 43.9, "formula": "C144N21O16Ti36", "electron_barrier_eV": 3.16, "hole_barrier_eV": 2.14, "interface_energy_J_per_m2": -7.24, "k_mesh": [6, 4, 1], "largest_force_eV_per_angstrom": 0.303, "relaxation_settled": true, "thickest_mixed_layer_angstrom": 0.0, "contact_atoms": 57, "contact_atoms_over_3.6_angstrom_from_the_semiconductors": 45, "structure_from_the_learned_potential": {"lattice_angstrom": [[5.035, 0.0, 0.0], [0.0, 8.722, 0.0], [-0.911, 2.888, 34.946]], "species": ["N", "N", "N", "N", "N", "N", "Ti", "Ti", "Ti", "Ti", "Ti", "Ti", "O", "O", "O", "O", "O", "O", "O", "O", "C", "C", "C", "C", "C", "C", "C", "C", "C", "C", "C", "C", "C", "C", "C", "C", "C", "C", "C", "C", "C", "C", "C", "C", "C", "C", "C", "C", "C", "C", "C", "C", "C", "C", "C", "C", "C", "C", "C", "C", "C", "C", "C", "C", "C", "C", "C", "C", "C", "C", "C", "C", "C", "C", "C", "C", "C", "C", "C", "C", "C", "C", "C", "C", "C", "C", "C", "C", "C", "C", "C", "C", "C", "C", "C", "C", "C", "C", "C", "C", "C", "C", "C", "C", "C", "C", "C", "C", "C", "C", "C", "C", "C", "C", "C", "C", "C", "C", "C", "C", "C", "C", "C", "C", "C", "C", "C", "C", "C", "C", "C", "C", "C", "C", "C", "C", "C", "C", "C", "C", "C", "C", "C", "C", "C", "C", "C", "C", "C", "C", "C", "C", "C", "C", "C", "C", "C", "C", "C", "C", "C", "C", "C", "C", "O", "O", "O", "O", "O", "O", "O", "O", "Ti", "Ti", "Ti", "Ti", "Ti", "Ti", "N", "N", "N", "N", "N", "N", "Ti", "Ti", "Ti", "Ti", "Ti", "Ti", "N", "N", "N", "Ti", "Ti", "Ti", "Ti", "Ti", "Ti", "N", "N", "N", "Ti", "Ti", "Ti", "Ti", "Ti", "Ti", "N", "N", "N", "Ti", "Ti", "Ti", "Ti", "Ti", "Ti"], "cartesian_positions_angstrom": [[1.737, 2.93, -12.572], [1.688, 0.041, -12.558], [1.688, 5.82, -12.554], [4.208, 4.407, -12.462], [4.208, 1.453, -12.46], [4.228, 7.289, -12.451], [2.515, 7.294, -11.556], [0.05, 2.931, -11.546], [2.521, 1.48, -11.241], [2.522, 4.376, -11.235], [0.033, 5.831, -11.209], [0.032, 0.023, -11.207], [3.787, 5.096, -9.874], [2.508, 2.923, -9.884], [3.79, 0.746, -9.88], [1.278, 5.105, -9.872], [1.28, 0.728, -9.876], [5.035, 7.284, -9.869], [5.024, 2.916, -9.79], [2.537, 7.275, -9.797], [3.788, 5.101, -8.476], [3.785, 0.736, -8.483], [2.523, 2.922, -8.486], [1.269, 5.106, -8.475], [0.009, 7.28, -8.475], [1.269, 0.738, -8.478], [0.007, 2.92, -8.45], [2.529, 7.28, -8.453], [0.011, 5.83, -7.966], [2.527, 1.469, -7.97], [3.782, 3.645, -7.952], [2.529, 5.828, -7.951], [1.269, 3.648, -7.955], [0.008, 1.463, -7.949], [3.788, 8.008, -7.946], [1.267, 8.006, -7.952], [0.007, 5.819, -6.424], [3.779, 3.643, -6.414], [2.523, 1.465, -6.423], [2.529, 5.82, -6.415], [1.272, 3.642, -6.418], [3.784, 8.005, -6.413], [5.039, 1.458, -6.416], [1.267, 8.003, -6.418], [1.262, 2.186, -5.907], [2.525, 0.013, -5.903], [3.788, 6.55, -5.904], [3.782, 2.186, -5.902], [1.266, 6.547, -5.907], [5.047, 4.368, -5.907], [0.009, 8.729, -5.899], [2.524, 4.371, -5.896], [3.771, 2.179, -4.362], [2.522, 0.0, -4.366], [1.255, 2.181, -4.366], [1.261, 6.543, -4.365], [3.779, 6.542, -4.364], [5.035, 4.364, -4.367], [5.043, 0.007, -4.361], [2.515, 4.364, -4.359], [3.776, 5.09, -3.849], [1.258, 5.092, -3.849], [0.003, 7.274, -3.853], [3.78, 0.725, -3.85], [2.521, 7.27, -3.849], [1.268, 0.729, -3.852], [-0.004, 2.91, -3.852], [2.512, 2.909, -3.85], [3.777, 5.088, -2.313], [1.259, 5.088, -2.313], [0.0, 7.268, -2.313], [3.777, 0.727, -2.313], [2.518, 7.268, -2.313], [1.259, 0.727, -2.313], [0.0, 2.907, -2.313], [2.518, 2.907, -2.313], [0.0, 5.814, -1.799], [2.518, 5.814, -1.799], [1.259, 7.995, -1.799], [0.0, 1.454, -1.799], [3.777, 7.995, -1.799], [2.518, 1.454, -1.799], [1.259, 3.634, -1.799], [3.777, 3.634, -1.799], [0.0, 5.814, -0.257], [2.518, 5.814, -0.257], [1.259, 7.995, -0.257], [0.0, 1.454, -0.257], [3.777, 7.995, -0.257], [2.518, 1.454, -0.257], [1.259, 3.634, -0.257], [3.777, 3.634, -0.257], [1.259, 6.541, 0.257], [3.777, 6.541, 0.257], [2.518, 8.722, 0.257], [1.259, 2.18, 0.257], [0.0, 0.0, 0.257], [3.777, 2.18, 0.257], [2.518, 4.361, 0.257], [0.0, 4.361, 0.257], [1.259, 6.541, 1.799], [3.777, 6.541, 1.799], [2.518, 8.722, 1.799], [1.259, 2.18, 1.799], [0.0, 0.0, 1.799], [3.777, 2.18, 1.799], [2.518, 4.361, 1.799], [0.0, 4.361, 1.799], [2.518, 7.268, 2.313], [0.0, 7.268, 2.313], [3.777, 0.727, 2.313], [2.518, 2.907, 2.313], [1.259, 0.727, 2.313], [0.0, 2.907, 2.313], [3.777, 5.088, 2.313], [1.259, 5.088, 2.313], [2.509, 7.269, 3.852], [-0.005, 7.266, 3.851], [3.771, 0.726, 3.848], [2.52, 2.909, 3.851], [1.25, 0.728, 3.85], [0.006, 2.907, 3.851], [3.78, 5.088, 3.847], [1.266, 5.084, 3.854], [2.524, 5.816, 4.363], [3.771, 7.993, 4.359], [5.04, 5.812, 4.365], [5.027, 1.455, 4.36], [1.252, 7.996, 4.366], [2.513, 1.453, 4.362], [1.261, 3.631, 4.368], [3.782, 3.633, 4.361], [2.514, 5.812, 5.901], [2.515, 1.45, 5.904], [-0.0, 5.816, 5.905], [5.034, 1.456, 5.896], [1.248, 7.995, 5.905], [3.784, 3.635, 5.904], [1.263, 3.633, 5.905], [3.77, 7.996, 5.902], [3.778, 2.179, 6.416], [1.26, 6.54, 6.413], [5.028, 8.729, 6.415], [3.771, 6.539, 6.416], [1.254, 2.179, 6.415], [0.008, 4.363, 6.423], [2.521, 4.362, 6.416], [2.508, -0.004, 6.424], [1.254, 6.541, 7.948], [3.78, 2.178, 7.956], [5.03, -0.001, 7.952], [3.774, 6.536, 7.955], [1.259, 2.18, 7.951], [2.517, 4.36, 7.951], [-0.001, 4.359, 7.968], [2.513, -0.001, 7.968], [2.521, 2.906, 8.451], [-0.002, 7.266, 8.456], [2.514, 7.266, 8.471], [1.257, 5.089, 8.476], [1.254, 0.727, 8.477], [3.773, 0.724, 8.484], [0.005, 2.906, 8.486], [3.776, 5.082, 8.485], [2.534, 2.899, 9.793], [5.034, 7.266, 9.802], [2.519, 7.263, 9.869], [1.248, 5.094, 9.875], [1.243, 0.717, 9.876], [3.77, 0.739, 9.882], [3.768, 5.083, 9.883], [0.024, 2.903, 9.888], [2.488, 5.81, 11.209], [2.49, 0.005, 11.211], [-0.001, 1.458, 11.239], [0.002, 4.358, 11.242], [2.467, 2.913, 11.546], [5.038, 7.273, 11.561], [3.346, 1.433, 12.464], [3.349, 4.384, 12.464], [3.326, 7.27, 12.459], [0.831, 5.8, 12.56], [0.833, 0.018, 12.561], [0.784, 2.908, 12.579], [1.725, 7.271, 13.77], [1.687, 1.437, 13.772], [1.688, 4.385, 13.773], [4.128, 0.018, 13.805], [4.146, 2.91, 13.809], [4.128, 5.803, 13.804], [3.363, 7.27, 15.112], [3.35, 1.459, 15.112], [3.35, 4.36, 15.112], [2.472, 0.0, 16.217], [2.471, 2.909, 16.221], [2.472, 5.819, 16.217], [5.002, 7.271, 16.329], [4.997, 1.457, 16.327], [4.997, 4.364, 16.327], [0.805, 0.004, 17.476], [0.804, 2.912, 17.476], [0.806, 5.818, 17.476], [1.646, 7.272, 18.627], [1.642, 1.458, 18.625], [1.647, 4.365, 18.627], [4.17, 0.007, 18.73], [4.17, 2.909, 18.73], [4.17, 5.819, 18.726], [3.297, 7.269, 19.838], [3.283, 1.457, 19.841], [3.297, 4.368, 19.839], [2.514, -0.012, 21.148], [2.516, 2.926, 21.146], [2.496, 5.818, 21.141], [4.958, 7.294, 21.178], [4.917, 1.458, 21.184], [4.957, 4.345, 21.177]]}, "structure_relaxed_in_r2scan": {"lattice_angstrom": [[5.035, 0.0, 0.0], [0.0, 8.722, 0.0], [-0.879, 2.914, 35.009]], "species": ["N", "N", "N", "N", "N", "N", "Ti", "Ti", "Ti", "Ti", "Ti", "Ti", "O", "O", "O", "O", "O", "O", "O", "O", "C", "C", "C", "C", "C", "C", "C", "C", "C", "C", "C", "C", "C", "C", "C", "C", "C", "C", "C", "C", "C", "C", "C", "C", "C", "C", "C", "C", "C", "C", "C", "C", "C", "C", "C", "C", "C", "C", "C", "C", "C", "C", "C", "C", "C", "C", "C", "C", "C", "C", "C", "C", "C", "C", "C", "C", "C", "C", "C", "C", "C", "C", "C", "C", "C", "C", "C", "C", "C", "C", "C", "C", "C", "C", "C", "C", "C", "C", "C", "C", "C", "C", "C", "C", "C", "C", "C", "C", "C", "C", "C", "C", "C", "C", "C", "C", "C", "C", "C", "C", "C", "C", "C", "C", "C", "C", "C", "C", "C", "C", "C", "C", "C", "C", "C", "C", "C", "C", "C", "C", "C", "C", "C", "C", "C", "C", "C", "C", "C", "C", "C", "C", "C", "C", "C", "C", "C", "C", "C", "C", "C", "C", "C", "C", "O", "O", "O", "O", "O", "O", "O", "O", "Ti", "Ti", "Ti", "Ti", "Ti", "Ti", "N", "N", "N", "N", "N", "N", "Ti", "Ti", "Ti", "Ti", "Ti", "Ti", "N", "N", "N", "Ti", "Ti", "Ti", "Ti", "Ti", "Ti", "N", "N", "N", "Ti", "Ti", "Ti", "Ti", "Ti", "Ti", "N", "N", "N", "Ti", "Ti", "Ti", "Ti", "Ti", "Ti"], "cartesian_positions_angstrom": [[1.718, 2.908, -12.593], [1.7, 0.004, -12.589], [1.702, 5.809, -12.589], [4.208, 4.378, -12.476], [4.209, 1.435, -12.477], [4.223, 7.269, -12.474], [2.521, 7.268, -11.542], [0.032, 2.907, -11.517], [2.5, 1.465, -11.289], [2.5, 4.349, -11.284], [0.048, 5.811, -11.258], [0.049, 0.003, -11.251], [3.788, 5.074, -9.918], [2.503, 2.908, -9.913], [3.789, 0.736, -9.916], [1.275, 5.095, -9.896], [1.276, 0.713, -9.893], [5.015, 7.269, -9.89], [5.033, 2.91, -9.779], [2.52, 7.271, -9.793], [3.783, 5.089, -8.51], [3.784, 0.724, -8.507], [2.52, 2.91, -8.505], [1.265, 5.091, -8.495], [0.001, 7.265, -8.495], [1.266, 0.73, -8.493], [0.002, 2.911, -8.44], [2.518, 7.264, -8.449], [0.004, 5.812, -7.991], [2.526, 1.456, -7.993], [3.774, 3.638, -7.962], [2.525, 5.807, -7.962], [1.267, 3.638, -7.962], [0.005, 1.453, -7.958], [3.78, 7.995, -7.961], [1.257, 7.999, -7.964], [0.006, 5.825, -6.442], [3.781, 3.643, -6.421], [2.529, 1.463, -6.438], [2.527, 5.817, -6.423], [1.274, 3.645, -6.425], [3.788, 8.006, -6.419], [5.045, 1.455, -6.42], [1.262, 8.008, -6.428], [1.27, 2.189, -5.92], [2.524, 0.01, -5.913], [3.787, 6.547, -5.911], [3.786, 2.186, -5.912], [1.264, 6.55, -5.921], [5.046, 4.374, -5.923], [0.008, 8.729, -5.899], [2.526, 4.368, -5.904], [3.779, 2.185, -4.369], [2.524, 0.005, -4.37], [1.263, 2.186, -4.377], [1.261, 6.544, -4.378], [3.784, 6.543, -4.367], [5.04, 4.365, -4.38], [5.043, 0.008, -4.361], [2.522, 4.364, -4.367], [3.783, 5.089, -3.853], [1.262, 5.092, -3.856], [0.006, 7.273, -3.855], [3.781, 0.732, -3.853], [2.52, 7.27, -3.859], [1.268, 0.736, -3.854], [0.004, 2.912, -3.858], [2.52, 2.91, -3.855], [3.777, 5.088, -2.313], [1.259, 5.088, -2.313], [0.0, 7.268, -2.313], [3.777, 0.727, -2.313], [2.518, 7.268, -2.313], [1.259, 0.727, -2.313], [0.0, 2.907, -2.313], [2.518, 2.907, -2.313], [0.0, 5.814, -1.799], [2.518, 5.814, -1.799], [1.259, 7.995, -1.799], [0.0, 1.454, -1.799], [3.777, 7.995, -1.799], [2.518, 1.454, -1.799], [1.259, 3.634, -1.799], [3.777, 3.634, -1.799], [0.0, 5.814, -0.257], [2.518, 5.814, -0.257], [1.259, 7.995, -0.257], [0.0, 1.454, -0.257], [3.777, 7.995, -0.257], [2.518, 1.454, -0.257], [1.259, 3.634, -0.257], [3.777, 3.634, -0.257], [1.259, 6.541, 0.257], [3.777, 6.541, 0.257], [2.518, 8.722, 0.257], [1.259, 2.18, 0.257], [0.0, 0.0, 0.257], [3.777, 2.18, 0.257], [2.518, 4.361, 0.257], [0.0, 4.361, 0.257], [1.259, 6.541, 1.799], [3.777, 6.541, 1.799], [2.518, 8.722, 1.799], [1.259, 2.18, 1.799], [0.0, 0.0, 1.799], [3.777, 2.18, 1.799], [2.518, 4.361, 1.799], [0.0, 4.361, 1.799], [2.518, 7.268, 2.313], [0.0, 7.268, 2.313], [3.777, 0.727, 2.313], [2.518, 2.907, 2.313], [1.259, 0.727, 2.313], [0.0, 2.907, 2.313], [3.777, 5.088, 2.313], [1.259, 5.088, 2.313], [2.52, 7.27, 3.853], [-0.001, 7.264, 3.857], [3.773, 0.725, 3.854], [2.522, 2.905, 3.859], [1.26, 0.722, 3.854], [-0.002, 2.906, 3.855], [3.78, 5.09, 3.854], [1.262, 5.086, 3.854], [2.519, 5.816, 4.363], [3.777, 7.994, 4.372], [5.04, 5.81, 4.372], [5.035, 1.45, 4.368], [1.26, 7.991, 4.372], [2.515, 1.451, 4.377], [1.258, 3.632, 4.37], [3.778, 3.638, 4.375], [2.517, 5.817, 5.9], [2.519, 1.453, 5.922], [-0.002, 5.81, 5.913], [5.04, 1.45, 5.907], [1.26, 7.995, 5.916], [3.777, 3.632, 5.919], [1.259, 3.639, 5.916], [3.774, 7.991, 5.914], [3.788, 2.174, 6.43], [1.26, 6.537, 6.423], [5.03, 8.722, 6.424], [3.772, 6.534, 6.422], [1.254, 2.182, 6.425], [-0.003, 4.36, 6.441], [2.519, 4.372, 6.425], [2.519, -0.002, 6.441], [1.263, 6.536, 7.961], [3.784, 2.178, 7.972], [5.032, 0.002, 7.965], [3.77, 6.539, 7.962], [1.253, 2.179, 7.963], [2.516, 4.368, 7.963], [-0.001, 4.36, 7.994], [2.518, -0.001, 7.993], [2.518, 2.907, 8.442], [-0.002, 7.264, 8.449], [2.517, 7.268, 8.497], [1.253, 5.086, 8.497], [1.256, 0.725, 8.496], [3.775, 0.725, 8.513], [0.002, 2.91, 8.508], [3.777, 5.089, 8.508], [2.529, 2.9, 9.782], [5.038, 7.265, 9.794], [2.539, 7.271, 9.891], [1.244, 5.105, 9.897], [1.243, 0.721, 9.898], [3.768, 0.742, 9.92], [3.766, 5.084, 9.917], [0.016, 2.909, 9.917], [2.466, 5.818, 11.253], [2.468, 0.009, 11.26], [0.015, 1.471, 11.286], [0.016, 4.356, 11.291], [2.48, 2.917, 11.519], [5.028, 7.276, 11.544], [3.341, 1.444, 12.478], [3.341, 4.387, 12.479], [3.327, 7.274, 12.478], [0.814, 5.818, 12.59], [0.812, 0.012, 12.592], [0.795, 2.914, 12.596], [1.705, 7.275, 13.763], [1.67, 1.446, 13.775], [1.669, 4.384, 13.775], [4.131, 0.023, 13.818], [4.15, 2.915, 13.824], [4.131, 5.805, 13.817], [3.358, 7.275, 15.117], [3.354, 1.462, 15.116], [3.353, 4.368, 15.115], [2.441, 0.005, 16.194], [2.451, 2.914, 16.195], [2.44, 5.824, 16.194], [4.964, 7.275, 16.39], [4.966, 1.463, 16.392], [4.966, 4.366, 16.39], [0.816, 0.007, 17.506], [0.821, 2.916, 17.505], [0.812, 5.82, 17.507], [1.703, 7.273, 18.62], [1.704, 1.461, 18.621], [1.703, 4.37, 18.622], [4.228, 0.009, 18.818], [4.229, 2.912, 18.818], [4.218, 5.821, 18.817], [3.315, 7.274, 19.895], [3.31, 1.461, 19.895], [3.316, 4.368, 19.896], [2.538, -0.009, 21.194], [2.539, 2.93, 21.194], [2.52, 5.821, 21.187], [5.0, 7.29, 21.236], [4.964, 1.461, 21.248], [5.0, 4.352, 21.236]]}}], "notes_on_the_results": {"notes": ["the search could add or remove atoms at the chemical potentials given, as if from a reservoir, and the interface energy includes what that gained; had the two crystals been their only source, with pure elements left over, the same cells would give −6.04 J/m², or less if those elements reacted in turn"]}, "run_times": ["structure search with the learned potential PET-MAD (217 atoms): 1,342 s on 16 vCPUs (AMD EPYC).", "r²SCAN relaxation in our DFT code (217 atoms): 501 s on 16 vCPUs (Intel Xeon).", "r²SCAN single point in our DFT code (217 atoms): 1,068 s on 16 vCPUs (Intel Xeon)."]}